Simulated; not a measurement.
{"formula": "UCo4B4", "space_group": "P4_2/nmc", "property": "electric field gradients and quadrupole couplings", "method": {"name": "r²SCAN", "program": "dft", "known_error": "In our tests on 74 crystals, none a known magnet or with a U, 83 quadrupole couplings lay typically 10% from the measured ones, but small ones can be far off, and in four salts with nearly degenerate d orbitals Fe's Mössbauer splittings were mostly 1.6 to 3 times too large."}, "notes": ["The gradients are for atoms at rest. Vzz is the tensor's principal value of largest size. A coupling is the size of eQVzz/h, for the isotope's tabulated quadrupole moment Q (Stone, IAEA, INDC(NDS)-0833, 2021).", "Spin–orbit coupling is left out, which can move the gradients at and beside U. In our tests it moved some heavy elements' by next to nothing, and Bi's in Bi₂Se₃ by over half.", "The remaining notes are on the crystal's structure and ground state.", "r²SCAN puts the magnetic metals Cr, Fe and Co too low in energy beside many of their compounds, so one that has been made can seem unstable, most of all where that element is among its competing phases.", "A partly filled 5f shell has several states in r²SCAN, and a calculation can end in one that is up to 0.1 eV per atom above the lowest, with another gap and another ranking of the magnetic orders. In our tests, r²SCAN's volumes for metals with moments on uranium ran from 4% too small to 7% too large.", "DFT can miss strong correlation in the 5f bands of uranium, so the real states at the Fermi level may be quite different.", "r²SCAN can give a metal moments that are too large, or that the real one lacks, and can choose the wrong order."], "caution": "Some of these results are doubtful; see the notes after them.", "structure": {"origin_choice": 2, "cell": {"a": 5.021, "c": 6.966}, "sites": [["U", "2a", 0.75, 0.25, 0.75], ["Co", "8g", 0.25, 0.5037, 0.6157], ["B", "8g", 0.25, 0.0769, 0.9099]], "relaxed_in": "r²SCAN", "starting_structure": "a measured one from the Crystallography Open Database"}, "values": {"sites": {"U": {"Vzz_1e21_V_per_m2": null}, "Co": {"Vzz_1e21_V_per_m2": -2.14, "asymmetry": 0.49, "isotope": "59Co", "quadrupole_coupling_size_MHz": 21.7, "highest_NQR_line_MHz": 4.54}, "B": {"Vzz_1e21_V_per_m2": -0.75, "asymmetry": 0.15, "isotope": "11B", "quadrupole_coupling_size_MHz": 0.74, "highest_NQR_line_MHz": 0.372}}}, "ground_state": {"method": "r²SCAN", "program": "dft", "energy_above_hull_meV_per_atom": 18, "magnetic_order": "ferrimagnetic", "kind_of_order_is_decided_in_this_method": false}, "notes_on_the_results": {"notes": ["In 10²¹ V/m², Vzz comes out as −19.8 (asymmetry 0.06) at U. That isn't given as a value, since the f shell may be partly filled, and this calculation can't be relied on for which of its orbitals are filled.", "By Löwdin's projections, B's p orbital along the axis of Vzz holds 0.95 electrons, and the two across it 0.86 each on average. These counts move charge from anions to cations, so they compare only between sites with like neighbours, and to about 0.03 electron. In our tests an imbalance of under 0.2 electron followed the gradient poorly.", "At Co, a coarser mesh of k-points may change the gradient by up to a quarter, or by 0.04 × 10²¹ V/m² where it is small.", "The gradients are those of the magnetic state, whose order, uneven filling of the orbitals or slight distortion can give a site a gradient or an asymmetry that the structure's symmetry forbids. Where it makes a site's atoms differ, the largest is given. Vzz runs from −0.75 to +0.34 at B, from −19.8 to +6.5 at U and from −2.14 to +1.88 at Co. An NQR line leaves out the hyperfine field of that order, which would split it.", "The remaining notes are on the crystal's structure and ground state.", "The ground state's moments on uranium are the spins alone, without the orbital moments that spin–orbit coupling brings. The real moments on uranium, and their order, may be quite different, and in many such metals they vanish.", "The magnetic order is undecided, since the lowest states are too close to rank with confidence.", "In its magnetic order, a distortion strains the crystal by up to 0.7% and shifts atoms by up to 0.10 Å, which is averaged out in the structure that is given.", "Spin–orbit coupling takes the ground state's density of states at the Fermi level from 0.41 to 0.52 per eV per atom."]}, "run_times": {"this_property": ["r²SCAN single point with electric field gradients, 2 runs (18 atoms, spin-polarised): 6.9 min (490 k-points) and 12 min (1,080 k-points) on 16 vCPUs (AMD EPYC).", "r²SCAN single point (18 atoms, 500 k-points, spin-polarised): 5.4 min on 16 vCPUs (AMD EPYC).", "Together these used 6.4 vCPU-hours."]}}